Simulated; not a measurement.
{"formula": "Sr2Bi4Sb", "space_group": "Fmmm", "property": "Bader charges", "method": {"name": "r²SCAN+rVV10, with Bader's analysis of the density", "program": "our DFT code", "known_error": "In our tests on over 100 crystals, our DFT code's and VASP's mean charges of an element differed by 0.01 e in the median, and by about 0.3 e at most, in perchlorates, where our DFT code's match a calculation with all the electrons."}, "notes": ["A Bader charge is not an oxidation state: in a salt it's usually smaller, and in an alloy it also counts how the atoms share the space.", "Our own script averages the atoms' charges, and gives any maximum of the density on a bond between two like atoms of a non-metal or metalloid to those atoms.", "Electrons between the atoms, as in an electride, count as an atom's unless the density has a maximum there.", "The values leave out spin–orbit coupling."], "values": {"mean_charges_e": {"Sr": 1.37, "Bi": -0.52, "Sb": -0.65}, "mean_basin_volumes_Å3": {"Sr": 20.8, "Bi": 40.4, "Sb": 34.4}}, "structure": {"cell": {"a": 9.545, "b": 9.647, "c": 10.314}, "sites": [["Sr", "8e", 0.25, 0.25, 0], ["Bi", "8c", 0, 0.25, 0.25], ["Bi", "8d", 0.25, 0, 0.25], ["Sb", "4a", 0, 0, 0]], "relaxed_in": "r²SCAN+rVV10", "starting_structure": "a calculated one from the Alexandria database"}, "ground_state": {"method": "r²SCAN+rVV10", "program": "our DFT code", "energy_above_hull_meV_per_atom": 109, "magnetic_order": "none"}, "run_times": {"this_property": ["Our DFT code, r²SCAN+rVV10 single point with Bader charges (7 atoms, 384 k-points): 33 s on 4 vCPUs (AMD EPYC)."]}}